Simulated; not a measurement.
{"series": "the step X–H → bare X + H on a nearby anion, in a cell of charge +1 (X is the site's own atom), at the dangling bonds in a stack of SiO₂ on Si(001) (model 2)", "what_changes": "the site", "about": "These values are gathered from the members' own records, and the series may have further members that aren't given here. A pair of members is compared in the methods that have both. The methods disagree on it if two put it in opposite orders, each by more than any stated margin, and it's otherwise too close to tell if one is within that margin. Signs are counted likewise. A percentage is null where the mean size is within the margin. Agreement between methods doesn't show that they're right.", "quantities": [{"quantity": "the reverse barrier, in eV", "methods_and_checks": ["Plane-wave PAW DFT, with waves that fade out about a cutoff of 510 eV and end at 561, the one k-point (¼, ¼, ¼) and 0.01 eV of Gaussian smearing. A learned potential proposed each route, and r²SCAN and HSE06 each relaxed its ends and its elastic band, unless a member's note says otherwise. The other hybrids are single points on HSE06's path, and the other functionals on r²SCAN's. Each member has its own lowest route, so the partner atoms can differ, as well as what the series changes. A route has a start and an end. Each is this route's own local minimum, with the reactants or the products side by side, and their lowest form can lie well under it. Against 10 measured activation energies of H₂'s reaction with dangling bonds and of the H's loss, with zero-point terms, HSE06 was 0.35 eV off on average (16% of their size). That missed our marks, but beat predicting no change between like cases. The others' mean misses were: HISS 0.36 eV (17%), r²SCAN 0.39 eV (18%). At the Si and Ge of a channel, its barriers counted from H₂ in the gas were on average 0.33 eV too low (21%), and its energies to free an H atom 0.48 eV too high (18%). Some of the measured barriers count from H₂ dissolved in the oxide, which could move that first error by 0.1 eV (6%) either way. Those are all in Si, SiGe, SiC or SiO₂, and no other material's, passivant's or step's energy was checked. For SiO₂ on Si(001) (model 2), the HSE06 barrier for holes from Si into amorphous SiO₂, as a mean over its interfaces, is 0.73 eV (16%) under the median of 4 laboratories' measurements. For SiO₂ on Si(001) (model 2), the HSE06 barrier for electrons from the valence edge of Si into amorphous SiO₂, as a mean over its interfaces, is 0.51 eV (12%) under the median of 2 laboratories' measurements. "], "members": [{"member": "a dangling bond on Si, backed by three O, at H141, 2.6 Å into the amorphous SiO₂ from interface 1, Si(001) under SiO₂", "note": "In r²SCAN another route's end, with the products placed otherwise, lies 0.38 eV under this one's, so the barrier from there is that much higher.", "HSE06": 0.66, "HISS": 0.99, "r²SCAN": 0.42}, {"member": "a dangling bond on Si, backed by two O and one Si, at H134, 0.9 Å into the amorphous SiO₂ from interface 1, Si(001) under SiO₂", "HSE06": 0.17, "HISS": 0.24, "r²SCAN": 0.08}], "agreement": {"margin": 0.05, "all methods": {"on_each_member's_sign": {"agree": 2, "disagree": 0}, "on_each_pair's_order": {"agree": 1, "disagree": 0}}, "HISS against HSE06": {"on_each_member's_sign": {"agree": 2, "disagree": 0}, "on_each_pair's_order": {"agree": 1, "disagree": 0}, "mean_difference": 0.2, "mean_absolute_difference_as_percent_of_the_mean_size": 48.2, "mean_absolute_difference_in_changes_between_members_as_percent_of_their_mean_size": 53.1}, "r²SCAN against HSE06": {"on_each_member's_sign": {"agree": 2, "disagree": 0}, "on_each_pair's_order": {"agree": 1, "disagree": 0}, "mean_difference": -0.165, "mean_absolute_difference_as_percent_of_the_mean_size": 39.8, "mean_absolute_difference_in_changes_between_members_as_percent_of_their_mean_size": 30.6}}}, {"quantity": "the top's height over the separated reactants, with the site neutral, any molecule in the gas and any carrier at the band edge of Si, in eV", "methods_and_checks": ["Plane-wave PAW DFT, with waves that fade out about a cutoff of 510 eV and end at 561, the one k-point (¼, ¼, ¼) and 0.01 eV of Gaussian smearing. A learned potential proposed each route, and r²SCAN and HSE06 each relaxed its ends and its elastic band, unless a member's note says otherwise. The other hybrids are single points on HSE06's path, and the other functionals on r²SCAN's. Each member has its own lowest route, so the partner atoms can differ, as well as what the series changes. A route has a start and an end. Each is this route's own local minimum, with the reactants or the products side by side, and their lowest form can lie well under it. Against 10 measured activation energies of H₂'s reaction with dangling bonds and of the H's loss, with zero-point terms, HSE06 was 0.35 eV off on average (16% of their size). That missed our marks, but beat predicting no change between like cases. The others' mean misses were: HISS 0.36 eV (17%), r²SCAN 0.39 eV (18%). At the Si and Ge of a channel, its barriers counted from H₂ in the gas were on average 0.33 eV too low (21%), and its energies to free an H atom 0.48 eV too high (18%). Some of the measured barriers count from H₂ dissolved in the oxide, which could move that first error by 0.1 eV (6%) either way. Those are all in Si, SiGe, SiC or SiO₂, and no other material's, passivant's or step's energy was checked. For SiO₂ on Si(001) (model 2), the HSE06 barrier for holes from Si into amorphous SiO₂, as a mean over its interfaces, is 0.73 eV (16%) under the median of 4 laboratories' measurements. For SiO₂ on Si(001) (model 2), the HSE06 barrier for electrons from the valence edge of Si into amorphous SiO₂, as a mean over its interfaces, is 0.51 eV (12%) under the median of 2 laboratories' measurements. "], "members": [{"member": "a dangling bond on Si, backed by three O, at H141, 2.6 Å into the amorphous SiO₂ from interface 1, Si(001) under SiO₂", "note": "In r²SCAN another route's end, with the products placed otherwise, lies 0.38 eV under this one's, so the barrier from there is that much higher.", "HSE06": 3.67, "HISS": 3.95, "r²SCAN": 3.7}, {"member": "a dangling bond on Si, backed by two O and one Si, at H134, 0.9 Å into the amorphous SiO₂ from interface 1, Si(001) under SiO₂", "HSE06": 2.48, "HISS": 2.52, "r²SCAN": 2.66}], "agreement": {"margin": 0.05, "all methods": {"on_each_member's_sign": {"agree": 2, "disagree": 0}, "on_each_pair's_order": {"agree": 1, "disagree": 0}}, "HISS against HSE06": {"on_each_member's_sign": {"agree": 2, "disagree": 0}, "on_each_pair's_order": {"agree": 1, "disagree": 0}, "mean_difference": 0.16, "mean_absolute_difference_as_percent_of_the_mean_size": 5.2, "mean_absolute_difference_in_changes_between_members_as_percent_of_their_mean_size": 20.2}, "r²SCAN against HSE06": {"on_each_member's_sign": {"agree": 2, "disagree": 0}, "on_each_pair's_order": {"agree": 1, "disagree": 0}, "mean_difference": 0.105, "mean_absolute_difference_as_percent_of_the_mean_size": 3.4, "mean_absolute_difference_in_changes_between_members_as_percent_of_their_mean_size": 12.6}}}]}